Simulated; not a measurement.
{"formula": "ZnAl10O16", "space_group": "R3m", "property": "effective masses", "method": {"name": "r²SCAN without spin–orbit coupling or phonons, as the bare bands' conductivity masses, averaged over each edge's carriers at 300 K", "program": "The DFT code and BoltzTraP2 26.3.1"}, "notes": ["A carrier's mass is the harmonic mean over directions.", "The distance to the next band is the least at one k-point, among the states within 0.1 eV of the edge.", "The calculated cell is nearly 2 copies of a smaller one. That folds the bands, so the next band can be the same one, brought from another wavevector.", "The remaining notes are on the crystal's structure and ground state.", "The gap in r²SCAN is typically 20 to 30% too narrow, by our tests."], "caution": "Some of these results are doubtful; see the notes after them.", "structure": {"cell": {"a": 5.656, "c": 27.115}, "sites": [["Zn", "3a", 0, 0, 0.0002], ["Al", "3a", 0, 0, 0.1185], ["Al", "3a", 0, 0, 0.3117], ["Al", "3a", 0, 0, 0.5001], ["Al", "3a", 0, 0, 0.6213], ["Al", "9b", 0.1615, 0.8385, 0.8895], ["Al", "9b", 0.1686, 0.8314, 0.3968], ["O", "3a", 0, 0, 0.1874], ["O", "3a", 0, 0, 0.4344], ["O", "3a", 0, 0, 0.6878], ["O", "3a", 0, 0, 0.9273], ["O", "9b", 0.1542, 0.8458, 0.2676], ["O", "9b", 0.165, 0.835, 0.7629], ["O", "9b", 0.166, 0.834, 0.5237], ["O", "9b", 0.1875, 0.8125, 0.0217]], "relaxed_in": "r²SCAN", "starting_structure": "a calculated one from the Materials Project"}, "values": {"electron_mass_mₑ": 0.41, "electron_masses_by_direction_mₑ": {"in the ab plane": 0.41, "along c": 0.43}, "electron_density_of_states_mass_mₑ": 0.41, "effective_density_of_conduction_states_at_300_K_per_cm3": 6.6e+18, "distance_to_the_next_conduction_band_eV": 2.09, "hole_mass_mₑ": 7.4, "hole_masses_by_direction_mₑ": {"in the ab plane": 6.5, "along c": 10}, "hole_density_of_states_mass_mₑ": 13, "effective_density_of_valence_states_at_300_K_per_cm3": 1.2e+21, "distance_to_the_next_valence_band_eV": 0.0}, "ground_state": {"method": "r²SCAN", "program": "dft", "energy_above_hull_meV_per_atom": 28, "magnetic_order": "none"}, "notes_on_the_results": {"on_the_method": {"known_error": "We have no test on bands as narrow as its holes', whose masses depend strongly on the functional, and whose real carriers often hop as small polarons, while in our tests the electrons' masses of 12 semiconductors were 8% off HSE06's."}}, "run_times": {"this_property": ["r²SCAN single point with band energies, 5 runs (27 atoms, 32 k-points): from 5 s (bands at 32 k-points) to 53 s (bands at 320 k-points) on 16 vCPUs (AMD EPYC), summing to 2.2 min.", "BoltzTraP2, band interpolation and Boltzmann transport (27 atoms, 6 bands, 244 irreducible k-points): 5 s on 4 vCPUs (AMD EPYC).", "Together these used 36 vCPU-minutes."]}}